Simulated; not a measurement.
{"formula": "Nb2VSe4", "space_group": "C2/m", "property": "surface energy and work function", "of": {"face": "(4 0 -1)", "terminations": ["Se, with Se at 1.82 Å, V at 1.95 Å and Nb at 2.97 Å beneath it as cut", "Se, with Nb at 1.14 Å, Se at 1.61 Å and Nb at 2.54 Å beneath it as cut"]}, "method": {"name": "r²SCAN on a slab", "program": "dft", "known_error": "In our r²SCAN tests on four faces of Fe and Ni, work functions were 0.25 to 1.0 eV too low, and Fe's mean surface energy matched measurement; other magnets' are untested."}, "notes": ["Those differ slightly, which adds to the error of any difference between the runs, and can by itself fail a check.", "The slab was started in the crystal's magnetic order, and no other was tried at the face.", "The surface stress is rough: in our test on one face of a metal, it went from 0.8 to 1.9 N/m with the mesh and the thickness.", "The moments are sizes, for each element's outermost atoms, however deep those lie. Each is within a sphere whose radius is about 0.4 of its atom's shortest bond, so a change in that bond at the face changes the value by that alone.", "The cut isn't flat, but goes round some atoms.", "The cut breaks 12.3 Nb–Se (2.73 to 2.87 Å), 2.5 Nb–V (3.22 Å) and 2.5 V–Se (2.56 Å) bonds per nm², for the two new faces together.", "The slab's two sides differ, so its energy and stress are their means, and any pair of numbers is in the order of the terminations.", "The slab is bare and stoichiometric. A learned potential (PET-OMat) chose its cut and starting positions, from which r²SCAN relaxed it, with its middle held. A reconstruction may have been missed, and no other thickness was tried.", "The remaining notes are on the crystal's structure and ground state.", "Without a U, r²SCAN can turn an insulating sulfide or selenide with moments into a metal, as r²SCAN did GaV₄S₈ in our tests, though most such metals had no gap in HSE06 either.", "r²SCAN can give a metal moments that are too large, or that the real one lacks, and can choose the wrong order."], "caution": "The crystal's structure or ground state is in some doubt; see the notes after the results.", "values": {"mean_surface_energy_J_per_m2": 0.88, "work_function_eV": [5.28, 4.87], "mean_tensile_surface_stress_averaged_over_directions_N_per_m": 0.7, "outer_atoms_move_out_from_slab_middle_A": [{"Se": -0.57}, {"Se": -0.2}], "moment_within_spheres_of_topmost_atoms_μB": [{"V": 1.48}, {"V": 2.06}], "their_moment_within_spheres_in_the_crystal_μB": [{"V": 2.12}, {"V": 2.12}]}, "structure": {"cell": {"a": 13.822, "b": 3.533, "c": 6.338, "beta": 115.88}, "sites": [["Nb", "4i", 0.2563, 0, 0.321], ["V", "2a", 0, 0, 0], ["Se", "4i", 0.1024, 0, 0.447], ["Se", "4i", 0.3632, 0, 0.022]], "relaxed_in": "r²SCAN", "starting_structure": "a calculated one from the Materials Project", "slab": {"atoms": 56, "thickness_A": 13.7, "surface_cell": {"a": 7.07, "b": 11.63, "gamma": 81.1}}}, "ground_state": {"method": "r²SCAN", "program": "dft", "energy_above_hull_meV_per_atom": 16, "magnetic_order": "antiferromagnetic"}, "notes_on_the_results": {"notes": ["Another cut of this face gives 0.78 J/m², as the mean of its two sides.", "The remaining notes are on the crystal's structure and ground state.", "In its magnetic order, a distortion shifts atoms by up to 0.01 Å, which is averaged out in the structure that is given."]}, "run_times": {"this_property": ["The learned potential PET-OMat, first guess at the structure, which DFT may not use (14 atoms): 9 s on 4 vCPUs (AMD EPYC).", "The learned potential PET-OMat, screening and relaxations of candidate slabs, 3 runs (at most 96 atoms): from 60 s (1 face) to 4.9 min (15 faces) on 16 vCPUs, summing to 7.2 min.", "r²SCAN relaxation in a fixed cell, 2 runs (spin-polarised, cell with vacuum, 6 steps): 88 s (28 atoms, 30 k-points) and 5.6 min (56 atoms, 18 k-points) on 16 vCPUs (AMD EPYC).", "r²SCAN relaxation in a fixed cell (56 atoms, 24 k-points, spin-polarised, cell with vacuum, 8 steps): 11 min on 32 vCPUs (AMD EPYC).", "r²SCAN single point, 5 runs (spin-polarised): from 52 s (28 atoms, 64 k-points, cell with vacuum) to 3.1 min (56 atoms, 40 k-points, cell with vacuum) on 16 vCPUs (AMD EPYC), summing to 10 min.", "r²SCAN single point, 2 runs (56 atoms, 40 k-points, spin-polarised, cell with vacuum): 5.8 to 8.5 min each on 32 vCPUs (AMD EPYC).", "r²SCAN relaxation in a fixed cell (56 atoms, 24 k-points, spin-polarised, cell with vacuum, 6 steps): 4.8 h on 16 vCPUs (AMD EPYC).", "Together these used 96 vCPU-hours.", "These runs were for 4 cuts of its faces together."]}}